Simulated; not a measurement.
{"formula": "MgFeScO4", "space_group": "Imma", "property": "electric field gradients and quadrupole couplings", "method": {"name": "r²SCAN+U (U = 2.5 eV on Fe)", "program": "dft", "known_error": "In our tests on 74 crystals, none a known magnet or with a U, 83 quadrupole couplings lay typically 10% from the measured ones, but small ones can be far off, and in four salts with nearly degenerate d orbitals Fe's Mössbauer splittings were mostly 1.6 to 3 times too large."}, "notes": ["The gradients are for atoms at rest. Vzz is the tensor's principal value of largest size. A coupling is the size of eQVzz/h, for the isotope's tabulated quadrupole moment Q (Stone, IAEA, INDC(NDS)-0833, 2021). A site's number counts its element's sites in the structure's order.", "The gradients are those of the magnetic state, whose order, uneven filling of the orbitals or slight distortion can give a site a gradient or an asymmetry that the structure's symmetry forbids. Where it makes a site's atoms differ, the largest is given. An NQR line leaves out the hyperfine field of that order, which would split it.", "The remaining notes are on the crystal's structure and ground state.", "In our tests on oxides, the gap in r²SCAN with a U missed measured ones by 0.5 eV on average, and was about as often too wide as too narrow.", "r²SCAN+U can choose the wrong magnetic order, or give one to a crystal that really has none."], "values": {"sites": {"Mg": {"Vzz_1e21_V_per_m2": 0.25, "asymmetry": 0.6, "isotope": "25Mg", "quadrupole_coupling_size_MHz": 1.2, "highest_NQR_line_MHz": 0.338}, "Fe": {"Vzz_1e21_V_per_m2": -2.0, "asymmetry": 0.7}, "Sc": {"Vzz_1e21_V_per_m2": -0.7, "asymmetry": 0.39, "Vzz_axis": "along c (towards a neighbouring O)", "isotope": "45Sc", "quadrupole_coupling_size_MHz": 3.73, "highest_NQR_line_MHz": 0.786}, "O1": {"Vzz_1e21_V_per_m2": 4.45, "asymmetry": 0.09, "isotope": "17O", "quadrupole_coupling_size_MHz": 2.75, "highest_NQR_line_MHz": 0.824}, "O2": {"Vzz_1e21_V_per_m2": 4.16, "asymmetry": 0.07, "isotope": "17O", "quadrupole_coupling_size_MHz": 2.57, "highest_NQR_line_MHz": 0.772}}}, "structure": {"cell": {"a": 5.992, "b": 6.113, "c": 8.516}, "sites": [["Mg", "4c", 0.25, 0.25, 0.25], ["Fe", "4e", 0, 0.25, 0.6292], ["Sc", "4a", 0, 0, 0], ["O", "8h", 0, 0.0095, 0.2456], ["O", "8i", 0.2401, 0.25, 0.0045]], "relaxed_in": "r²SCAN+U (U = 2.5 eV on Fe)", "starting_structure": "a calculated one from the Alexandria database"}, "ground_state": {"method": "r²SCAN+U", "program": "dft", "energy_above_hull_meV_per_atom": 48, "magnetic_order": "antiferromagnetic"}, "run_times": {"this_property": ["r²SCAN+U single point with electric field gradients (28 atoms, 144 k-points, spin-polarised): 33 s on 16 vCPUs (AMD EPYC)."]}}